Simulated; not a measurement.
{"formula": "C12H8INO2", "space_group": "Fdd2", "property": "spin–orbit splittings at the band edges", "method": {"name": "r²SCAN with spin–orbit coupling", "program": "dft", "known_error": "In our tests on 11 semiconductors with no atom heavier than tellurium, r²SCAN's split-off energies were typically 5% under the measured ones (in Carrier and Wei, arXiv:cond-mat/0403409), while its gaps are usually too narrow, and its spin splittings have had only one test against measurement (Sakano et al., arXiv:1205.3005)."}, "notes": ["The bands, and so the gap, were made self-consistent with spin–orbit coupling, with no atom moved.", "Coordinates of k are in the reciprocal axes of the conventional cell."], "caution": "The crystal's structure or ground state is in some doubt; see the notes after the results.", "structure": {"cell": {"a": 7.836, "b": 18.549, "c": 14.26}, "sites": [["C", "8a", 0, 0, 0], ["C", "8a", 0, 0, 0.103], ["C", "8a", 0, 0, 0.2974], ["C", "8a", 0, 0, 0.8039], ["C", "16b", 0.0128, 0.0653, 0.25], ["C", "16b", 0.0152, 0.0647, 0.1532], ["C", "16b", 0.0951, 0.0514, 0.8523], ["C", "16b", 0.0942, 0.0512, 0.9496], ["H", "16b", 0.0173, 0.1154, 0.2888], ["H", "16b", 0.0248, 0.1155, 0.1163], ["H", "16b", 0.079, 0.3407, 0.2365], ["H", "16b", 0.0806, 0.3414, 0.0649], ["O", "16b", 0.0125, 0.0581, 0.4399], ["N", "8a", 0, 0, 0.3989], ["I", "8a", 0, 0, 0.6566]], "relaxed_in": "r²SCAN+rVV10", "starting_structure": "a measured one from the Crystallography Open Database"}, "values": {"r²SCAN_gap_without_the_coupling_eV": 1.86, "r²SCAN_gap_with_the_coupling_eV": 1.83, "valence_top_at": "near k = (0, 0.08, 0.96)", "conduction_bottom_at": "near k = (0.25, 0.08, 0)", "valence_spin_splitting_meV": 0, "conduction_spin_splitting_meV": 1}, "ground_state": {"method": "r²SCAN+rVV10", "program": "dft", "energy_above_hull_meV_per_atom": 388, "magnetic_order": "none"}, "notes_on_the_results": {"notes": ["Without the coupling, neither edge is a threefold level that lies clear of the other bands, so no split-off energy is given.", "Spins at the valence edge: the band's two branches lie within 1 meV of each other. The edge lies 0.034 Å⁻¹ from the zone-boundary point k = (0, 0, 1), where time reversal makes them meet, and 1.9 meV higher than the band there. That is more than the splitting, so the edge has been moved by something else, and no linear coefficient describes it.", "Spins at the conduction edge: the band's two branches lie within 1 meV of each other. The edge is a valley away from the k-points at which time reversal makes them meet, so it has no linear coefficient.", "The remaining notes are on the crystal's structure and ground state.", "Its volume ends 7% smaller than in the measured structure from which it began. The calculation leaves out thermal and zero-point expansion.", "In our tests on crystals of molecules, so narrow a gap in r²SCAN+rVV10 was typically 25 to 40% narrower than HSE06's, which may itself be too narrow."]}, "run_times": {"this_property": ["r²SCAN single point (48 atoms, 3×3×3 k-mesh): 34 s on 4 vCPUs (Intel Xeon).", "r²SCAN single point (48 atoms, 96 k-points): 30 s on 16 vCPUs (Intel Xeon).", "r²SCAN single point with band energies, 3 runs (48 atoms, 3×3×3 k-mesh): from 11 s (bands at 15 k-points) to 43 s (bands at 47 k-points) on 16 vCPUs (Intel Xeon), summing to 88 s.", "r²SCAN+SOC single point with band energies (48 atoms, 3×3×3 k-mesh, with a search for the band edges over many further k-points): 2.2 min on 16 vCPUs (Intel Xeon).", "Together these used 69 vCPU-minutes."]}}